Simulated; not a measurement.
{"formula": "Y2ZnAl2", "space_group": "C2/m", "property": "magnetic moments under pressure", "method": {"name": "r²SCAN, from cells of slightly less and more volume with the shape and atoms relaxed, at 0 K", "program": "dft", "known_error": "In our tests of r²SCAN on three strongly magnetic metals, the net moment's fall with pressure was within 12% of the measured one in two of them, but three times too small in YFe₂, and in 29 crystals whose d ln m/d ln V was 1 or more, another meta-GGA found no magnetic order in half, and typically differed by a factor of two in the rest."}, "notes": ["The remaining notes are on the crystal's structure and ground state.", "r²SCAN can give a metal moments that are too large, or that the real one lacks, and can choose the wrong order."], "caution": "The crystal's structure or ground state is in some doubt; see the notes after the results.", "values": {"log_moment_slope_with_log_volume": 0.05, "hydrostatic_bulk_modulus_GPa": 72.2}, "structure": {"cell": {"a": 10.749, "b": 4.436, "c": 10.557, "beta": 117.63}, "sites": [["Y", "4i", 0.0127, 0, 0.3302], ["Y", "4i", 0.1842, 0, 0.0974], ["Zn", "4i", 0.2738, 0, 0.653], ["Al", "4i", 0.3579, 0, 0.4366], ["Al", "4i", 0.4864, 0, 0.119]], "relaxed_in": "r²SCAN", "starting_structure": "a calculated one from the Alexandria database"}, "ground_state": {"method": "r²SCAN", "program": "dft", "energy_above_hull_meV_per_atom": 0, "magnetic_order": "ferromagnetic", "kind_of_order_is_decided_in_this_method": false}, "notes_on_the_results": {"notes": ["With 2% less and more volume (steps of 0.02 in ln V), and the shape and atoms relaxed, in the same magnetic order, the pressure changes by +1.50 and −1.39 GPa, which is a bulk modulus of 72.2 GPa. Each 1% of volume changes a by 0.35%, b by 0.30% and c by 0.37%, and the angles too.", "The integral of the spin density's size, which is 0.15 μB per atom, changes by −0.12% when squeezed and by +0.08% when stretched, so d ln m/d ln V is 0.05. The net moment changes by +0.002 and −0.002 μB per formula unit.", "The remaining notes are on the crystal's structure and ground state.", "The magnetic order is undecided, since the lowest states are too close to rank with confidence."]}, "run_times": {"this_property": ["r²SCAN relaxation in a fixed cell, 7 runs (10 atoms, 480 k-points, spin-polarised): from 28 s (3 steps) to 65 s (5 steps) on 16 vCPUs (AMD EPYC), summing to 5.6 min."]}}